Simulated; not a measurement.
{"formula": "Fr2RaNb2O7", "space_group": "C2/m", "property": "electric field gradients and quadrupole couplings", "method": {"name": "r²SCAN", "program": "dft", "known_error": "In our tests on 74 crystals, 83 quadrupole couplings of various elements lay typically 10% from the measured ones, and within 25% four times in five, though small ones can be far off."}, "notes": ["The gradients are for atoms at rest. Vzz is the tensor's principal value of largest size. A coupling is the size of eQVzz/h, for the isotope's tabulated quadrupole moment Q (Stone, IAEA, INDC(NDS)-0833, 2021). A site's number counts its element's sites in the structure's order.", "We haven't compared a gradient at Fr and Ra with measurement, so the known error doesn't cover it.", "The values leave out spin–orbit coupling.", "The remaining notes are on the crystal's structure and ground state.", "Nearly all the compounds of Fr and Ra from which the hull is built are copies of like elements' compounds, so a missing competing phase is likelier than usual.", "The gap in r²SCAN is typically 20 to 30% too narrow, by our tests."], "caution": "Some of these results are doubtful; see the notes after them.", "values": {"sites": {"Fr": {"Vzz_1e21_V_per_m2": 17.9, "asymmetry": 0.03}, "Ra": {"Vzz_1e21_V_per_m2": 3.96, "asymmetry": 0.05}, "Nb": {"Vzz_1e21_V_per_m2": -12.1, "asymmetry": 0.21, "Vzz_axis": "towards a neighbouring O", "isotope": "93Nb", "quadrupole_coupling_size_MHz": 93.4, "highest_NQR_line_MHz": 15.5}, "O1": {"Vzz_1e21_V_per_m2": 2.8, "asymmetry": 0.21, "isotope": "17O", "quadrupole_coupling_size_MHz": 1.74, "highest_NQR_line_MHz": 0.516}, "O2": {"Vzz_1e21_V_per_m2": -2.1, "asymmetry": 0.36, "isotope": "17O", "quadrupole_coupling_size_MHz": 1.3, "highest_NQR_line_MHz": 0.38}, "O3": {"Vzz_1e21_V_per_m2": -2.74, "asymmetry": 0.96, "isotope": "17O", "quadrupole_coupling_size_MHz": 1.7, "highest_NQR_line_MHz": 0.452}}}, "structure": {"cell": {"a": 5.88, "b": 5.856, "c": 12.716, "beta": 103.11}, "sites": [["Fr", "4i", 0.191, 0, 0.377], ["Ra", "2a", 0, 0, 0], ["Nb", "4i", 0.3888, 0, 0.8258], ["O", "2b", 0, 0.5, 0], ["O", "4i", 0.3485, 0, 0.6788], ["O", "8j", 0.178, 0.2454, 0.836]], "relaxed_in": "r²SCAN", "starting_structure": "a guess, made by putting other elements into another crystal's structure, with its cell estimated from like compounds, by learned potentials and a fit to DFT's volumes"}, "ground_state": {"method": "r²SCAN", "program": "dft", "energy_above_hull_meV_per_atom": 13, "magnetic_order": "none"}, "notes_on_the_results": {"notes": ["By Löwdin's projections, Nb's d orbitals hold 3.11 electrons, and dxy + dx²−y² − (dxz + dyz)/2 − dz² is −0.14, with z along the axis of Vzz. These counts move charge from anions to cations, so they compare only between sites with like neighbours, and to about 0.03 electron. A positive imbalance makes Vzz more positive, but uneven p orbitals, which aren't counted, often outweigh it.", "Where the asymmetry is near 1, Vzz's sign and axis say little."]}, "run_times": {"this_property": ["r²SCAN single point with electric field gradients (12 atoms, 192 k-points): 37 s on 4 vCPUs (Intel Xeon).", "r²SCAN single point (12 atoms, 192 k-points): 72 s on 4 vCPUs (Intel Xeon).", "Together these used 7.3 vCPU-minutes."]}}